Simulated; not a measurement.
{"formula": "Ca4Mg3Ir2", "space_group": "C2/m", "property": "optical response and colour of a metal", "method": {"name": "r²SCAN", "program": "dft", "known_error": "In our tests on 21 metals, its reflectance near 633 nm missed the measured one by 4 percentage points in the median, but by 19 to 28 in copper, TiN and AuAl₂, and in an earlier test by 38 in VN."}, "notes": ["The spectrum is that of independent particles, without local fields or spin–orbit coupling. The free electrons' damping isn't calculated, but taken as 0.1 eV. The transitions between bands are smeared by 0.1 eV, and their lifetimes, which would smooth peaks and dips, are left out.", "A reflectance is a flat surface's at normal incidence, and the colour is that of its mirror reflection in daylight. They and ε are means over polarisations. The film is free-standing and has that mean ε, and the sunlight is AM1.5G. The sphere is far smaller than the wavelength, and a value for a range is a mean over photon energy.", "The lowest plasmon is taken as the first energy at which ε₁ rises through zero with an ε₂ under 2, or under 5 if that zero is sharp. The strongest peak of energy loss can lie far higher. Over 8 eV ε₁ often grazes zero, so the plasmon can be many eV wide, and another zero could have counted. Its energy hasn't been tested against measurement."], "values": {"unscreened_plasma_energy_of_free_electrons_eV": 3.21, "least_unscreened_plasma_energy_over_polarisations_eV": 2.69, "polarisation_of_plasmon_and_onset": "in the direction in which the crystal conducts best", "lowest_plasmon_eV": 8.96, "interband_onset_eV": null, "reflectance_percent": {"450 nm": 44, "550 nm": 51, "633 nm": 57, "650 nm": 58}, "permittivity_at_633_nm": {"ε1": -5.7, "ε2": 11}, "interband_ε2": {"0.5 eV": 56, "0.75 eV": 46, "1 eV": 29, "1.25 eV": 21, "1.5 eV": 18, "2 eV": 10, "3 eV": 7.5, "5 eV": 3.6}, "plasmonic_quality_−ε1/ε2_at_633_nm": 0.53, "colour_CIELAB": {"L*": 77, "a*": 2, "b*": 8, "C*": 8}, "sunlight_absorbed_by_an_opaque_piece_percent": 41, "daylight_through_a_10_nm_film_percent": 42, "width_of_hyperbolic_range_eV": 0.0, "absorption_of_a_small_sphere_in_water_um2_per_um3": {"400 to 700 nm": 29, "700 to 1350 nm": 6.7}, "mean_interband_ε2_from_800_to_2500_nm": 32}, "structure": {"cell": {"a": 15.838, "b": 4.234, "c": 7.485, "beta": 109.65}, "sites": [["Ca", "4i", 0.2268, 0, 0.1623], ["Ca", "4i", 0.4205, 0, 0.6592], ["Mg", "2a", 0, 0, 0], ["Mg", "4i", 0.094, 0, 0.7222], ["Ir", "4i", 0.4007, 0, 0.0559]], "relaxed_in": "r²SCAN", "starting_structure": "a calculated one from the Alexandria database"}, "ground_state": {"method": "r²SCAN", "program": "dft", "energy_above_hull_meV_per_atom": 45, "magnetic_order": "none"}, "notes_on_the_results": {"notes": ["The free electrons' plasma energy is 3.21 eV (3.5 at 4° from c, 3.4 along b and 2.7 nearly perpendicular to the bc plane). The plasmon is given for light polarised in the direction in which the crystal conducts best. With the transitions between bands, the lowest plasmon lies at 8.96 eV, where that polarisation's ε₁ rises through zero and ε₂, with the free electrons' part, is 1.0.", "For light polarised in the direction in which the crystal conducts best, the ε₂ of the transitions between bands is already over 1 at 0.3 eV, the lowest energy that is looked at, so no onset is given. A clear window, in which it stays under 1 just above the plasmon, is looked for only where the plasmon lies under 5 eV.", "At 633 nm, by axis, ε is −8.5 + 12i along b, −4.7 + 9.6i at 32° from a and −3.8 + 10i at 52° from c. Depending on the polarisation, the reflectance runs from 53 to 63%, a contrast of 10 points.", "The absorption of a small sphere of it in water has no strong, clear peak between 0.5 and 5 eV, but rises to 121 μm² per μm³ by 5 eV. The sphere's plasmon needs ε₁ near −3.5 and a small ε₂.", "From 2.60 eV to 3.48 eV, ε₁ is negative for one polarisation and positive for another, and that is the widest of several such stretches. But to count as hyperbolic it has to be larger in size than ε₂ in both, and no such range is 0.05 eV wide. Within that stretch it comes nearest at 3.16 eV, where ε is −2.7 + 6.1i along b and 0.69 + 7.8i at 47° from c."]}, "run_times": {"this_property": ["r²SCAN single point with independent-particle optics (9 atoms, 288 k-points, 149 bands, k·p interpolation between the k-points): 43 s on 16 vCPUs (AMD EPYC)."]}}